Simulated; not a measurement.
{"formula": "Be2ZnH6", "space_group": "Ibam", "property": "spin–orbit splittings at the band edges", "method": {"name": "r²SCAN with spin–orbit coupling", "program": "dft", "known_error": "In our tests on 11 semiconductors with no atom heavier than tellurium, r²SCAN's split-off energies were typically 5% under the measured ones (in Carrier and Wei, arXiv:cond-mat/0403409), while its gaps are usually too narrow, and its spin splittings have had only one test against measurement (Sakano et al., arXiv:1205.3005)."}, "notes": ["The bands, and so the gap, were made self-consistent with spin–orbit coupling, with no atom moved.", "The crystal has an inversion, which with time reversal keeps every level twofold, so no band's spins are split.", "Coordinates of k are in the reciprocal axes of the conventional cell.", "The remaining notes are on the crystal's structure and ground state.", "The gap in r²SCAN is typically 20 to 30% too narrow, by our tests."], "structure": {"cell": {"a": 4.137, "b": 9.422, "c": 8.192}, "sites": [["Be", "8j", 0.1463, 0.1735, 0], ["Zn", "4a", 0, 0, 0.25], ["H", "8j", 0.1989, 0.8094, 0], ["H", "16k", 0.2479, 0.4025, 0.3567]], "relaxed_in": "r²SCAN", "starting_structure": "a calculated one from the Alexandria database"}, "values": {"r²SCAN_gap_without_the_coupling_eV": 5.17, "r²SCAN_gap_with_the_coupling_eV": 5.17, "valence_top_at": "near k = (0, 0, 0.28)", "conduction_bottom_at": "zone-boundary point k = (0, 1, 0)", "valence_spin_splitting_meV": 0, "valence_spin_splitting_coefficient_α_eV_Å": 0, "conduction_spin_splitting_meV": 0, "conduction_spin_splitting_coefficient_α_eV_Å": 0}, "ground_state": {"method": "r²SCAN", "program": "dft", "energy_above_hull_meV_per_atom": 31, "magnetic_order": "none"}, "notes_on_the_results": {"notes": ["Without the coupling, neither edge is a threefold level that lies clear of the other bands, so no split-off energy is given."]}, "run_times": {"this_property": ["r²SCAN+SOC single point with band energies (18 atoms, 72 k-points, with a search for the band edges over many further k-points): 10 s on 16 vCPUs (Intel Xeon)."]}}